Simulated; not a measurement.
{"formula": "C6H5Cl3Se", "space_group": "P-1", "property": "band gap under pressure", "method": {"name": "r²SCAN+rVV10, from cells of slightly less and more volume with the shape and atoms relaxed, at 0 K", "program": "dft", "known_error": "In our tests of r²SCAN on nine mostly stiff crystals without moments, the gap's dE/d ln V was on average 1.0 eV from the measured one and its dE/dP 7 meV per GPa, though a soft crystal's error per GPa can be many times that."}, "notes": ["Its molecules, chains or layers are only weakly bound to one another, so the modulus, and any slope per GPa, is rough.", "The remaining notes are on the crystal's structure and ground state.", "The gap in r²SCAN+rVV10 is typically 20 to 30% too narrow, by our tests."], "values": {"gap_slope_with_pressure_meV_per_GPa": -115, "gap_slope_with_log_volume_eV": 1.47, "least_direct_gap_slope_with_log_volume_eV": 1.4, "hydrostatic_bulk_modulus_GPa": 12.8}, "structure": {"cell": {"a": 7.062, "b": 8.495, "c": 13.65, "alpha": 99.02, "beta": 92.88, "gamma": 90.56}, "sites": [["C", "2i", 0.1424, 0.2941, 0.2966], ["C", "2i", 0.1412, 0.2957, 0.3985], ["C", "2i", 0.1464, 0.1503, 0.2322], ["C", "2i", 0.1508, 0.0102, 0.2722], ["C", "2i", 0.1524, 0.0089, 0.3739], ["C", "2i", 0.1473, 0.1536, 0.437], ["C", "2i", 0.3488, 0.895, 0.7001], ["C", "2i", 0.3479, 0.5699, 0.6242], ["C", "2i", 0.3461, 0.6236, 0.7255], ["C", "2i", 0.3452, 0.7843, 0.7649], ["C", "2i", 0.3522, 0.6824, 0.5606], ["C", "2i", 0.3542, 0.8442, 0.5985], ["H", "2i", 0.1387, 0.4047, 0.2666], ["H", "2i", 0.1344, 0.4084, 0.4478], ["H", "2i", 0.1456, 0.1493, 0.1528], ["H", "2i", 0.1571, 0.8984, 0.4037], ["H", "2i", 0.1479, 0.1549, 0.5166], ["H", "2i", 0.3487, 0.021, 0.7296], ["H", "2i", 0.3469, 0.444, 0.5949], ["H", "2i", 0.3422, 0.824, 0.8441], ["H", "2i", 0.3542, 0.643, 0.4811], ["H", "2i", 0.3609, 0.9316, 0.5487], ["Se", "2i", 0.1545, 0.8081, 0.1814], ["Se", "2i", 0.349, 0.4696, 0.8178], ["Cl", "2i", 0.0988, 0.133, 0.9154], ["Cl", "2i", 0.0786, 0.3128, 0.7011], ["Cl", "2i", 0.1275, 0.5913, 0.913], ["Cl", "2i", 0.3743, 0.8921, 0.0857], ["Cl", "2i", 0.4201, 0.7166, 0.3002], ["Cl", "2i", 0.3967, 0.411, 0.0923]], "relaxed_in": "r²SCAN+rVV10", "starting_structure": "a measured one from the Crystallography Open Database"}, "ground_state": {"method": "r²SCAN+rVV10", "program": "dft", "energy_above_hull_meV_per_atom": 180, "band_gap_eV": 2.35, "magnetic_order": "none"}, "notes_on_the_results": {"notes": ["With 2% less and more volume (steps of 0.02 in ln V), and the shape and atoms relaxed, the pressure changes by +0.28 and −0.23 GPa, which is a bulk modulus of 12.8 GPa. Each 1% of volume changes a by 0.32%, b by 0.27% and c by 0.40%, and the angles too.", "The r²SCAN+rVV10 gap changes by −29 meV when squeezed and by +30 meV when stretched, so dE/d ln V is 1.47 eV and dE/dP is −114.7 meV per GPa.", "The least direct gap changes by −27 meV when squeezed and by +29 meV when stretched, so its dE/d ln V is 1.40 eV and its dE/dP is −109.6 meV per GPa."]}, "run_times": {"this_property": ["r²SCAN+rVV10 relaxation in a fixed cell, 11 runs (60 atoms, 60 k-points): from 39 s (1 step) to 3.4 min (7 steps) on 16 vCPUs, summing to 21 min.", "r²SCAN+rVV10 single point with band energies, 3 runs (60 atoms): from 20 s (12 k-points, bands at 28 k-points) to 29 s (18 k-points, bands at 28 k-points) on 16 vCPUs, summing to 70 s.", "Together these used 5.8 vCPU-hours."]}}